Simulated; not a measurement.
{"formula": "CsBO2", "space_group": "R-3c", "property": "lattice thermal conductivity", "of": {"temperature_K": 300}, "method": {"name": "the phonons' Boltzmann equation with three-phonon, four-phonon and isotope scattering, and wave-like tunnelling between branches, on forces from r²SCAN", "program": "The DFT code, phono3py 4.13 and FourPhonon 1.3, with our own scripts for the force constants", "known_error": "In our tests near 300 K, some in PBEsol, crystals that were too anharmonic for this method or had imaginary modes came out at 0.3 to 4 times the measured value."}, "notes": ["An element's sites are numbered in the order in which the structure lists them.", "Wavevectors q are in the reciprocal axes of the conventional cell.", "The remaining notes are on the crystal's structure and ground state.", "The gap in r²SCAN is typically 20 to 30% too narrow, by our tests."], "caution": "Some of these results are doubtful; see the notes after them.", "structure": {"cell": {"a": 13.704, "c": 8.364}, "sites": [["Cs", "18e", 0.4407, 0, 0.25], ["B", "18e", 0.1056, 0, 0.25], ["O", "18e", 0.2017, 0, 0.25], ["O", "18e", 0.8992, 0, 0.25]], "relaxed_in": "r²SCAN", "starting_structure": "a measured one from the Crystallography Open Database"}, "values": {"conductivity_W_per_m_K": null}, "ground_state": {"method": "r²SCAN", "program": "dft", "energy_above_hull_meV_per_atom": 0, "magnetic_order": "none"}, "notes_on_the_results": {"notes": ["The conductivity isn't settled, since the calculation gives its phonons a mean width of 12.0% of their frequencies, which is too wide for the method, whose limit is 8%. That width may be the method's error, since the crystal has stiff bonds, with phonons up to 1524 cm⁻¹, and where such bonds swing, as in a molecular ion, this method can overstate four-phonon scattering. Without four-phonon scattering, whose calculated rates are unsure once they are so high, the mean width would be 5.8%. The fitted force constants give no imaginary phonon.", "The solution itself came to 0.47 W/(m K), as a mean over directions. That and the figures below may be far off, and count as no values. In our tests, crystals that were too anharmonic mostly came out at 0.4 to 0.9 times their measured conductivities, but CuI at 4 times. The force constants were fitted to the forces in 58 randomly displaced supercells, with Born charges found by perturbation theory with r²SCAN.", "By direction, the solution came to 0.54 W/(m K) in the plane of a and b, and 0.34 along c.", "The heat capacity is 1.47 MJ/(m³ K). In displacements as large as classical thermal motion's, the cubic forces are 15% of the harmonic ones. The strongest bonds set that figure, which says little of a loosely held atom. Over all the modes, most of which carry little heat, the phonons' widths are on average 12.0% of their frequencies, and would be 5.8% without four-phonon scattering. Four-phonon collisions make 28% of the scattering of those that carry the heat.", "Half of the heat is carried by phonons below 26 cm⁻¹, and nine tenths below 95, in a spectrum that reaches 1524 and whose widest gap runs from 768 to 947. Half is carried by free paths of over 3.3 nm, in modes that hold 1.4% of the heat capacity. Half is carried by phonons that are faster than 1.3 km/s, and half by those that live longer than 2.6 ps. These medians follow whichever modes still carry the heat, so more scattering can raise them.", "By frequency, in steps of 20 cm⁻¹ from zero, the shares of the heat are 39, 27, 11, 8, 6, 2, 1, 1, 0 and 2%, with 3% above 200. By branch, counted from the lowest at each wavevector, the first 6 carry 25, 26, 8, 6, 2 and 1%, and the other 66 together 32%.", "These are the 8 modes with the largest shares of the heat on this mesh of 189 wavevectors, each with its number of equivalent wavevectors, its frequency, speed and lifetime, and their joint share: branch 1 at q = (1/3, 0, 0), ×6, 14 cm⁻¹, 1.4 km/s, 11 ps, 5.6%; branch 2 at q = (1/3, 0, 0), ×6, 15 cm⁻¹, 1.6 km/s, 7.1 ps, 5.0%; branch 3 at q = (0, 0, 1/7), ×2, 14 cm⁻¹, 2.4 km/s, 16 ps, 4.5%; branch 2 at q = (0, 1/3, 1/7), ×6, 16 cm⁻¹, 1.5 km/s, 7.9 ps, 3.8%; branch 2 at q = (0, 0, 1/7), ×2, 8 cm⁻¹, 1.4 km/s, 36 ps, 3.7%; branch 1 at q = (0, 0, 1/7), ×2, 8 cm⁻¹, 1.4 km/s, 36 ps, 3.7%; branch 1 at q = (1/3, 0, 1/7), ×6, 15 cm⁻¹, 1.4 km/s, 8.0 ps, 3.5%; branch 2 at q = (1/3, 0, 1/7), ×6, 17 cm⁻¹, 1.5 km/s, 5.4 ps, 2.6%. The modes nearest Γ also stand for the longer waves that the mesh misses, so their shares, and those of the lowest frequencies, depend on the mesh. The four-phonon rates are sampled at random, so the lifetime and share of a mode that is scattered mostly that way can be far off.", "It would be 22% higher without four-phonon scattering, 1% higher with one isotope of each element, and the same by relaxation times, which treat every collision as resisting the flow. Tunnelling between modes gives 52% of it, or 0.25 W/(m K), which is left out of the shares of the heat above. Our own correction for the longest sound waves, which phono3py's mesh samples poorly, gives 6% of the conductivity. In grains of 100 nm, whose walls scatter every phonon, it is 0.45 W/(m K), or 96% as much. That includes 0.25 W/(m K) of tunnelling, which was calculated again with the walls' scattering added to the modes' widths. Of the heat in those grains, tunnelling aside, half is carried below 30 cm⁻¹ and nine tenths below 106, and the lowest three branches carry 55%. With tunnelling, the conductivity within such a grain is 0.52 W/(m K) along a, 0.52 along b and 0.31 along c. Tunnelling isn't calculated again for the mean values without four-phonon scattering and with one isotope of each element, but is held at 0.25 W/(m K).", "By the fitted force constants, the lowest optical mode at Γ is 31 cm⁻¹, with 54% of its kinetic energy on Cs, 33% on O (25% on O2) and 13% on B; and the lowest mode of the waves that double the cell, at q = (1/2, 0, 1/2), is 25 cm⁻¹, with 80% of its kinetic energy on Cs and 15% on O. Under 40 cm⁻¹ the fit can be off by tens of cm⁻¹, and can hide a weak instability. A mode can be low because its atoms are heavy, so these shares needn't show which atom is held most loosely.", "At 300 K its phonons are strongly damped. Heat then also shifts their frequencies, which is left out, and can change the value by a third or more. The widths and the four-phonon share may be too high, and the conductivity too low, since the crystal has stiff bonds, with phonons up to 1524 cm⁻¹, and where such bonds swing, as in a molecular ion, this method can overstate four-phonon scattering.", "A separate calculation of its harmonic spectrum, by frozen waves, found no imaginary mode at its own wavevectors."]}, "run_times": {"this_property": ["Drawing of randomly displaced supercells: 2 s on 4 vCPUs (AMD EPYC).", "r²SCAN single point, 4 runs (72 atoms, 2 k-points): 16 to 20 s each on 4 vCPUs, summing to 74 s.", "r²SCAN single point, 58 runs: from 5 s (120 atoms, 1 k-point) to 23 s (120 atoms, 4 k-points) on 16 vCPUs (AMD EPYC), summing to 12 min.", "r²SCAN DFPT permittivity and Born charges with their ground state (24 atoms, 3×3×3 k-mesh, further k-points of its own for the field's response): 16 s on 16 vCPUs (AMD EPYC).", "phono3py and FourPhonon, phonon Boltzmann transport with three-phonon scattering and randomly sampled four-phonon processes, after a fit of force constants to given forces (24 atoms, 189 three-phonon q-points): 2.5 min on 16 vCPUs (Intel Xeon).", "Together these used 4.1 vCPU-hours."]}}